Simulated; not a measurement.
{"series": "Quadrupole couplings: single H atoms in oxygen vacancies in amorphous In–Ga–Zn oxides in which Zn is 2/3 of the cations", "what_changes": "how much of the rest is Ga, in place of In, and the rate of cooling where the members' names differ in it", "about": "These values are gathered from the members' own records, and the series may have further members that aren't given here. A pair of members is compared in the methods that have both. The methods disagree on it if two put it in opposite orders, each by more than any stated margin, and it's otherwise too close to tell if one is within that margin. Signs are counted likewise. A percentage is null where the mean size is within the margin. Agreement between methods doesn't show that they're right.", "quantities": [{"quantity": "the mean over a film of the size of ²H's C_Q at an H on metal at charge +1, in MHz", "methods_and_checks": ["Plane-wave PAW DFT in VASP 6.6.1, with the potentials In_d, Ga_d_GW, Zn, O and H, at 450 eV, in a periodic amorphous cell of about 72 metal atoms, made self-consistent at the one k-point (¼, ¼, ¼). Each run begins with a rough one in PBEsol, which in a charged cell gives a BRMIX warning, as it starts from neutral atoms. Every run is a single point at a structure that r²SCAN relaxed in our DFT code, in a cell that a learned potential had quenched. A defect's structure is a minimum from a search about one site. It needn't be the lowest there, nor its charge the stable one. The cell has one defect for about 100 O, and a uniform background cancels any charge. Its O are matched to the perfect film's by the least movement, which also names any vacant site, and a distance from the defect is from the nearest of that site and its H. r²SCAN and LAK are meta-GGAs, and HSE06 is a screened hybrid. A quadrupole coupling, as NMR sees it, is C_Q = eQV_zz/h, where V_zz is the largest principal value in size of the electric field gradient at the nucleus, with the atoms at rest and no spin. η is that tensor's asymmetry, from 0 to 1, and near 1 the sign of C_Q means little. Q is 2.85783 for ²H, −25.58 for ¹⁷O, 772 for ¹¹⁵In, 107 for ⁷¹Ga and 122 for ⁶⁷Zn, in mb (Pyykkö, Mol. Phys. 116, 1328, 2018), the last good to 8%. The cores are frozen, so their polarisation is left out. The atoms described are any H, any hydroxyl's O, the nearest metal to any H on metal and, where electrons are trapped, the nearby metal or pair of metals whose spheres gain most s electrons in r²SCAN. Beside an H, those must also match the metals that hold the electrons in our DFT code. If that leaves no O or no metal, the most changed one is added, which is that within 4 Å whose 1s level the defect moves most, up or down. In, Ga and Zn count as bonded to O within 2.65, 2.35 and 2.5 Å, and to H within 2.45, 2.2 and 2.25, and H to O within 1.3. Against PySCF's r²SCAN with all electrons in 11 small molecules, the gradients at In, Ga and Zn were on average 10 to 12% too small with the usual potentials, and 2 to 4% with semicore ones, which free the next s and p shells. With either they were about 4% too small at O, and 3% too large at H. In four cells of amorphous InGaZnO₄, semicore potentials raised In's by 10%, Ga's by 9% and Zn's by 4%. No value here is corrected for that. In five defects' cells with the usual potentials, a cutoff of 600 eV or four k-points moved an element's in r²SCAN by under 1% on average. No larger cell was tried, and no second code has repeated a film. Against seven measured couplings of Zn, Ga and O in crystalline oxides and hydroxides, r²SCAN's median miss was 20%, which misses our bar of 15%, LAK's 20% and HSE06's 18%. r²SCAN's were 20 to 26% too small at three Ga, 43% at the one Zn, and up to 17% too large at three O. With semicore potentials, which we tried afterwards, its median miss was 18%. We found none at In or H, or in a film. Sites with no such form, which can be most of them, give no value. Two sites that lead to one form count once, and a quantity is over those that have it in all its methods. The methods share their atoms, so they can agree on a difference that is only the sample's scatter."], "members": [{"member": "In:Ga:Zn = 1:0:2, cooled at 10 K/ps", "note": "Over 21 values, with a standard error of about 0.002. In 4, the form leaves a lasting rearrangement of the film.", "r²SCAN": 0.047, "LAK": 0.049, "HSE06": 0.049}, {"member": "In:Ga:Zn = 1:1:4, cooled at 10 K/ps", "note": "Over 18 values, with a standard error of about 0.004. In 4, the form leaves a lasting rearrangement of the film.", "r²SCAN": 0.052, "LAK": 0.054, "HSE06": 0.054}, {"member": "In:Ga:Zn = 0:1:2, cooled at 30 K/ps", "note": "Over 21 values, with a standard error of about 0.003. In 7, the form leaves a lasting rearrangement of the film. In 1, the form lies over another that a wider search found at its site.", "r²SCAN": 0.065, "LAK": 0.068, "HSE06": 0.067}], "agreement": {"margin": 0.006, "all methods": {"on_each_member's_sign": {"agree": 3, "disagree": 0}, "on_each_pair's_order": {"agree": 2, "disagree": 0, "too_close_to_tell": 1}}, "LAK against r²SCAN": {"on_each_member's_sign": {"agree": 3, "disagree": 0}, "on_each_pair's_order": {"agree": 2, "disagree": 0, "too_close_to_tell": 1}, "mean_difference": 0.00233, "mean_absolute_difference_as_percent_of_the_mean_size": 4.3, "mean_absolute_difference_in_changes_between_members_as_percent_of_their_mean_size": 5.6}, "HSE06 against r²SCAN": {"on_each_member's_sign": {"agree": 3, "disagree": 0}, "on_each_pair's_order": {"agree": 2, "disagree": 0, "too_close_to_tell": 1}, "mean_difference": 0.002, "mean_absolute_difference_as_percent_of_the_mean_size": 3.7, "mean_absolute_difference_in_changes_between_members_as_percent_of_their_mean_size": 0.0}}}, {"quantity": "the mean over a film of the size of ²H's C_Q at an H on metal at charge −1 (with two electrons trapped on metals), in MHz", "methods_and_checks": ["Plane-wave PAW DFT in VASP 6.6.1, with the potentials In_d, Ga_d_GW, Zn, O and H, at 450 eV, in a periodic amorphous cell of about 72 metal atoms, made self-consistent at the one k-point (¼, ¼, ¼). Each run begins with a rough one in PBEsol, which in a charged cell gives a BRMIX warning, as it starts from neutral atoms. Every run is a single point at a structure that r²SCAN relaxed in our DFT code, in a cell that a learned potential had quenched. A defect's structure is a minimum from a search about one site. It needn't be the lowest there, nor its charge the stable one. The cell has one defect for about 100 O, and a uniform background cancels any charge. Its O are matched to the perfect film's by the least movement, which also names any vacant site, and a distance from the defect is from the nearest of that site and its H. r²SCAN and LAK are meta-GGAs, and HSE06 is a screened hybrid. A quadrupole coupling, as NMR sees it, is C_Q = eQV_zz/h, where V_zz is the largest principal value in size of the electric field gradient at the nucleus, with the atoms at rest and no spin. η is that tensor's asymmetry, from 0 to 1, and near 1 the sign of C_Q means little. Q is 2.85783 for ²H, −25.58 for ¹⁷O, 772 for ¹¹⁵In, 107 for ⁷¹Ga and 122 for ⁶⁷Zn, in mb (Pyykkö, Mol. Phys. 116, 1328, 2018), the last good to 8%. The cores are frozen, so their polarisation is left out. The atoms described are any H, any hydroxyl's O, the nearest metal to any H on metal and, where electrons are trapped, the nearby metal or pair of metals whose spheres gain most s electrons in r²SCAN. Beside an H, those must also match the metals that hold the electrons in our DFT code. If that leaves no O or no metal, the most changed one is added, which is that within 4 Å whose 1s level the defect moves most, up or down. In, Ga and Zn count as bonded to O within 2.65, 2.35 and 2.5 Å, and to H within 2.45, 2.2 and 2.25, and H to O within 1.3. Against PySCF's r²SCAN with all electrons in 11 small molecules, the gradients at In, Ga and Zn were on average 10 to 12% too small with the usual potentials, and 2 to 4% with semicore ones, which free the next s and p shells. With either they were about 4% too small at O, and 3% too large at H. In four cells of amorphous InGaZnO₄, semicore potentials raised In's by 10%, Ga's by 9% and Zn's by 4%. No value here is corrected for that. In five defects' cells with the usual potentials, a cutoff of 600 eV or four k-points moved an element's in r²SCAN by under 1% on average. No larger cell was tried, and no second code has repeated a film. Against seven measured couplings of Zn, Ga and O in crystalline oxides and hydroxides, r²SCAN's median miss was 20%, which misses our bar of 15%, LAK's 20% and HSE06's 18%. r²SCAN's were 20 to 26% too small at three Ga, 43% at the one Zn, and up to 17% too large at three O. With semicore potentials, which we tried afterwards, its median miss was 18%. We found none at In or H, or in a film. Sites with no such form, which can be most of them, give no value. Two sites that lead to one form count once, and a quantity is over those that have it in all its methods. The methods share their atoms, so they can agree on a difference that is only the sample's scatter."], "members": [{"member": "In:Ga:Zn = 1:0:2, cooled at 10 K/ps", "note": "Over 24 values, with a standard error of about 0.003. In 22, the form is shallow in r²SCAN, and may ionise in a larger cell. In 24, the form is of a sort that in HSE06 is almost never as stable as charge +1, except in Ga-rich films with no In. In 9, the form lies over another that a wider search found at its site. In 4, the form leaves a lasting rearrangement of the film.", "r²SCAN": 0.052, "LAK": 0.053, "HSE06": 0.054}, {"member": "In:Ga:Zn = 1:1:4, cooled at 10 K/ps", "note": "Over 22 values, with a standard error of about 0.003. In 13, the form is shallow in r²SCAN, and may ionise in a larger cell. In 9, the form lies over another that a wider search found at its site. In 22, the form is of a sort that in HSE06 is almost never as stable as charge +1, except in Ga-rich films with no In. In 6, the form leaves a lasting rearrangement of the film.", "r²SCAN": 0.06, "LAK": 0.062, "HSE06": 0.062}, {"member": "In:Ga:Zn = 0:1:2, cooled at 30 K/ps", "note": "Over 23 values, with a standard error of about 0.003. In 12, the form lies over another that a wider search found at its site. In 23, the form is of a sort that in HSE06 is almost never as stable as charge +1, except in Ga-rich films with no In. In 6, the form is shallow in r²SCAN, and may ionise in a larger cell. In 3, the form leaves a lasting rearrangement of the film.", "r²SCAN": 0.067, "LAK": 0.069, "HSE06": 0.069}], "agreement": {"margin": 0.005, "all methods": {"on_each_member's_sign": {"agree": 3, "disagree": 0}, "on_each_pair's_order": {"agree": 3, "disagree": 0}}, "LAK against r²SCAN": {"on_each_member's_sign": {"agree": 3, "disagree": 0}, "on_each_pair's_order": {"agree": 3, "disagree": 0}, "mean_difference": 0.00167, "mean_absolute_difference_as_percent_of_the_mean_size": 2.8, "mean_absolute_difference_in_changes_between_members_as_percent_of_their_mean_size": 6.7}, "HSE06 against r²SCAN": {"on_each_member's_sign": {"agree": 3, "disagree": 0}, "on_each_pair's_order": {"agree": 3, "disagree": 0}, "mean_difference": 0.002, "mean_absolute_difference_as_percent_of_the_mean_size": 3.4, "mean_absolute_difference_in_changes_between_members_as_percent_of_their_mean_size": 0.0}}}, {"quantity": "the mean over a film of the size of ¹¹⁵In's C_Q at a metal with a share of the trapped electrons at charge −1 (with two electrons trapped on metals), in MHz", "methods_and_checks": ["Plane-wave PAW DFT in VASP 6.6.1, with the potentials In_d, Ga_d_GW, Zn, O and H, at 450 eV, in a periodic amorphous cell of about 72 metal atoms, made self-consistent at the one k-point (¼, ¼, ¼). Each run begins with a rough one in PBEsol, which in a charged cell gives a BRMIX warning, as it starts from neutral atoms. Every run is a single point at a structure that r²SCAN relaxed in our DFT code, in a cell that a learned potential had quenched. A defect's structure is a minimum from a search about one site. It needn't be the lowest there, nor its charge the stable one. The cell has one defect for about 100 O, and a uniform background cancels any charge. Its O are matched to the perfect film's by the least movement, which also names any vacant site, and a distance from the defect is from the nearest of that site and its H. r²SCAN and LAK are meta-GGAs, and HSE06 is a screened hybrid. A quadrupole coupling, as NMR sees it, is C_Q = eQV_zz/h, where V_zz is the largest principal value in size of the electric field gradient at the nucleus, with the atoms at rest and no spin. η is that tensor's asymmetry, from 0 to 1, and near 1 the sign of C_Q means little. Q is 2.85783 for ²H, −25.58 for ¹⁷O, 772 for ¹¹⁵In, 107 for ⁷¹Ga and 122 for ⁶⁷Zn, in mb (Pyykkö, Mol. Phys. 116, 1328, 2018), the last good to 8%. The cores are frozen, so their polarisation is left out. The atoms described are any H, any hydroxyl's O, the nearest metal to any H on metal and, where electrons are trapped, the nearby metal or pair of metals whose spheres gain most s electrons in r²SCAN. Beside an H, those must also match the metals that hold the electrons in our DFT code. If that leaves no O or no metal, the most changed one is added, which is that within 4 Å whose 1s level the defect moves most, up or down. In, Ga and Zn count as bonded to O within 2.65, 2.35 and 2.5 Å, and to H within 2.45, 2.2 and 2.25, and H to O within 1.3. Against PySCF's r²SCAN with all electrons in 11 small molecules, the gradients at In, Ga and Zn were on average 10 to 12% too small with the usual potentials, and 2 to 4% with semicore ones, which free the next s and p shells. With either they were about 4% too small at O, and 3% too large at H. In four cells of amorphous InGaZnO₄, semicore potentials raised In's by 10%, Ga's by 9% and Zn's by 4%. No value here is corrected for that. In five defects' cells with the usual potentials, a cutoff of 600 eV or four k-points moved an element's in r²SCAN by under 1% on average. No larger cell was tried, and no second code has repeated a film. Against seven measured couplings of Zn, Ga and O in crystalline oxides and hydroxides, r²SCAN's median miss was 20%, which misses our bar of 15%, LAK's 20% and HSE06's 18%. r²SCAN's were 20 to 26% too small at three Ga, 43% at the one Zn, and up to 17% too large at three O. With semicore potentials, which we tried afterwards, its median miss was 18%. We found none at In or H, or in a film. Sites with no such form, which can be most of them, give no value. Two sites that lead to one form count once, and a quantity is over those that have it in all its methods. The methods share their atoms, so they can agree on a difference that is only the sample's scatter."], "members": [{"member": "In:Ga:Zn = 1:0:2, cooled at 10 K/ps", "note": "Over 21 values, with a standard error of about 14. In 20, the form is shallow in r²SCAN, and may ionise in a larger cell. In 21, the form is of a sort that in HSE06 is almost never as stable as charge +1, except in Ga-rich films with no In. In 8, the form lies over another that a wider search found at its site. In 4, the form leaves a lasting rearrangement of the film.", "r²SCAN": 258.0, "LAK": 263.0, "HSE06": 274.0}, {"member": "In:Ga:Zn = 1:1:4, cooled at 10 K/ps", "note": "Over 15 values, with a standard error of about 24. In 9, the form is shallow in r²SCAN, and may ionise in a larger cell. In 6, the form lies over another that a wider search found at its site. In 15, the form is of a sort that in HSE06 is almost never as stable as charge +1, except in Ga-rich films with no In. In 4, the form leaves a lasting rearrangement of the film.", "r²SCAN": 252.0, "LAK": 261.0, "HSE06": 269.0}], "agreement": {"margin": 33.0, "all methods": {"on_each_member's_sign": {"agree": 2, "disagree": 0}, "on_each_pair's_order": {"agree": 0, "disagree": 0, "too_close_to_tell": 1}}, "LAK against r²SCAN": {"on_each_member's_sign": {"agree": 2, "disagree": 0}, "on_each_pair's_order": {"agree": 0, "disagree": 0, "too_close_to_tell": 1}, "mean_difference": 7.0, "mean_absolute_difference_as_percent_of_the_mean_size": 2.7, "mean_absolute_difference_in_changes_between_members_as_percent_of_their_mean_size": null}, "HSE06 against r²SCAN": {"on_each_member's_sign": {"agree": 2, "disagree": 0}, "on_each_pair's_order": {"agree": 0, "disagree": 0, "too_close_to_tell": 1}, "mean_difference": 16.5, "mean_absolute_difference_as_percent_of_the_mean_size": 6.5, "mean_absolute_difference_in_changes_between_members_as_percent_of_their_mean_size": null}}}, {"quantity": "the mean over a film of the size of ¹⁷O's C_Q at the most changed O within 4 Å at charge +1, in MHz", "methods_and_checks": ["Plane-wave PAW DFT in VASP 6.6.1, with the potentials In_d, Ga_d_GW, Zn, O and H, at 450 eV, in a periodic amorphous cell of about 72 metal atoms, made self-consistent at the one k-point (¼, ¼, ¼). Each run begins with a rough one in PBEsol, which in a charged cell gives a BRMIX warning, as it starts from neutral atoms. Every run is a single point at a structure that r²SCAN relaxed in our DFT code, in a cell that a learned potential had quenched. A defect's structure is a minimum from a search about one site. It needn't be the lowest there, nor its charge the stable one. The cell has one defect for about 100 O, and a uniform background cancels any charge. Its O are matched to the perfect film's by the least movement, which also names any vacant site, and a distance from the defect is from the nearest of that site and its H. r²SCAN and LAK are meta-GGAs, and HSE06 is a screened hybrid. A quadrupole coupling, as NMR sees it, is C_Q = eQV_zz/h, where V_zz is the largest principal value in size of the electric field gradient at the nucleus, with the atoms at rest and no spin. η is that tensor's asymmetry, from 0 to 1, and near 1 the sign of C_Q means little. Q is 2.85783 for ²H, −25.58 for ¹⁷O, 772 for ¹¹⁵In, 107 for ⁷¹Ga and 122 for ⁶⁷Zn, in mb (Pyykkö, Mol. Phys. 116, 1328, 2018), the last good to 8%. The cores are frozen, so their polarisation is left out. The atoms described are any H, any hydroxyl's O, the nearest metal to any H on metal and, where electrons are trapped, the nearby metal or pair of metals whose spheres gain most s electrons in r²SCAN. Beside an H, those must also match the metals that hold the electrons in our DFT code. If that leaves no O or no metal, the most changed one is added, which is that within 4 Å whose 1s level the defect moves most, up or down. In, Ga and Zn count as bonded to O within 2.65, 2.35 and 2.5 Å, and to H within 2.45, 2.2 and 2.25, and H to O within 1.3. Against PySCF's r²SCAN with all electrons in 11 small molecules, the gradients at In, Ga and Zn were on average 10 to 12% too small with the usual potentials, and 2 to 4% with semicore ones, which free the next s and p shells. With either they were about 4% too small at O, and 3% too large at H. In four cells of amorphous InGaZnO₄, semicore potentials raised In's by 10%, Ga's by 9% and Zn's by 4%. No value here is corrected for that. In five defects' cells with the usual potentials, a cutoff of 600 eV or four k-points moved an element's in r²SCAN by under 1% on average. No larger cell was tried, and no second code has repeated a film. Against seven measured couplings of Zn, Ga and O in crystalline oxides and hydroxides, r²SCAN's median miss was 20%, which misses our bar of 15%, LAK's 20% and HSE06's 18%. r²SCAN's were 20 to 26% too small at three Ga, 43% at the one Zn, and up to 17% too large at three O. With semicore potentials, which we tried afterwards, its median miss was 18%. We found none at In or H, or in a film. Sites with no such form, which can be most of them, give no value. Two sites that lead to one form count once, and a quantity is over those that have it in all its methods. The methods share their atoms, so they can agree on a difference that is only the sample's scatter."], "members": [{"member": "In:Ga:Zn = 1:0:2, cooled at 10 K/ps", "note": "Over 21 values, with a standard error of about 0.31. In 4, the form leaves a lasting rearrangement of the film.", "r²SCAN": 3.08, "LAK": 2.9, "HSE06": 3.23}, {"member": "In:Ga:Zn = 1:1:4, cooled at 10 K/ps", "note": "Over 18 values, with a standard error of about 0.28. In 4, the form leaves a lasting rearrangement of the film.", "r²SCAN": 2.93, "LAK": 2.76, "HSE06": 3.04}, {"member": "In:Ga:Zn = 0:1:2, cooled at 30 K/ps", "note": "Over 21 values, with a standard error of about 0.29. In 7, the form leaves a lasting rearrangement of the film. In 1, the form lies over another that a wider search found at its site.", "r²SCAN": 3.29, "LAK": 3.11, "HSE06": 3.4}], "agreement": {"margin": 0.44, "all methods": {"on_each_member's_sign": {"agree": 3, "disagree": 0}, "on_each_pair's_order": {"agree": 0, "disagree": 0, "too_close_to_tell": 3}}, "LAK against r²SCAN": {"on_each_member's_sign": {"agree": 3, "disagree": 0}, "on_each_pair's_order": {"agree": 0, "disagree": 0, "too_close_to_tell": 3}, "mean_difference": -0.177, "mean_absolute_difference_as_percent_of_the_mean_size": 5.7, "mean_absolute_difference_in_changes_between_members_as_percent_of_their_mean_size": null}, "HSE06 against r²SCAN": {"on_each_member's_sign": {"agree": 3, "disagree": 0}, "on_each_pair's_order": {"agree": 0, "disagree": 0, "too_close_to_tell": 3}, "mean_difference": 0.123, "mean_absolute_difference_as_percent_of_the_mean_size": 4.0, "mean_absolute_difference_in_changes_between_members_as_percent_of_their_mean_size": null}}}, {"quantity": "the mean over a film of the size of ¹⁷O's C_Q at the most changed O within 4 Å at charge −1 (with two electrons trapped on metals), in MHz", "methods_and_checks": ["Plane-wave PAW DFT in VASP 6.6.1, with the potentials In_d, Ga_d_GW, Zn, O and H, at 450 eV, in a periodic amorphous cell of about 72 metal atoms, made self-consistent at the one k-point (¼, ¼, ¼). Each run begins with a rough one in PBEsol, which in a charged cell gives a BRMIX warning, as it starts from neutral atoms. Every run is a single point at a structure that r²SCAN relaxed in our DFT code, in a cell that a learned potential had quenched. A defect's structure is a minimum from a search about one site. It needn't be the lowest there, nor its charge the stable one. The cell has one defect for about 100 O, and a uniform background cancels any charge. Its O are matched to the perfect film's by the least movement, which also names any vacant site, and a distance from the defect is from the nearest of that site and its H. r²SCAN and LAK are meta-GGAs, and HSE06 is a screened hybrid. A quadrupole coupling, as NMR sees it, is C_Q = eQV_zz/h, where V_zz is the largest principal value in size of the electric field gradient at the nucleus, with the atoms at rest and no spin. η is that tensor's asymmetry, from 0 to 1, and near 1 the sign of C_Q means little. Q is 2.85783 for ²H, −25.58 for ¹⁷O, 772 for ¹¹⁵In, 107 for ⁷¹Ga and 122 for ⁶⁷Zn, in mb (Pyykkö, Mol. Phys. 116, 1328, 2018), the last good to 8%. The cores are frozen, so their polarisation is left out. The atoms described are any H, any hydroxyl's O, the nearest metal to any H on metal and, where electrons are trapped, the nearby metal or pair of metals whose spheres gain most s electrons in r²SCAN. Beside an H, those must also match the metals that hold the electrons in our DFT code. If that leaves no O or no metal, the most changed one is added, which is that within 4 Å whose 1s level the defect moves most, up or down. In, Ga and Zn count as bonded to O within 2.65, 2.35 and 2.5 Å, and to H within 2.45, 2.2 and 2.25, and H to O within 1.3. Against PySCF's r²SCAN with all electrons in 11 small molecules, the gradients at In, Ga and Zn were on average 10 to 12% too small with the usual potentials, and 2 to 4% with semicore ones, which free the next s and p shells. With either they were about 4% too small at O, and 3% too large at H. In four cells of amorphous InGaZnO₄, semicore potentials raised In's by 10%, Ga's by 9% and Zn's by 4%. No value here is corrected for that. In five defects' cells with the usual potentials, a cutoff of 600 eV or four k-points moved an element's in r²SCAN by under 1% on average. No larger cell was tried, and no second code has repeated a film. Against seven measured couplings of Zn, Ga and O in crystalline oxides and hydroxides, r²SCAN's median miss was 20%, which misses our bar of 15%, LAK's 20% and HSE06's 18%. r²SCAN's were 20 to 26% too small at three Ga, 43% at the one Zn, and up to 17% too large at three O. With semicore potentials, which we tried afterwards, its median miss was 18%. We found none at In or H, or in a film. Sites with no such form, which can be most of them, give no value. Two sites that lead to one form count once, and a quantity is over those that have it in all its methods. The methods share their atoms, so they can agree on a difference that is only the sample's scatter."], "members": [{"member": "In:Ga:Zn = 1:0:2, cooled at 10 K/ps", "note": "Over 24 values, with a standard error of about 0.24. In 22, the form is shallow in r²SCAN, and may ionise in a larger cell. In 24, the form is of a sort that in HSE06 is almost never as stable as charge +1, except in Ga-rich films with no In. In 9, the form lies over another that a wider search found at its site. In 4, the form leaves a lasting rearrangement of the film.", "r²SCAN": 3.04, "LAK": 2.89, "HSE06": 3.17}, {"member": "In:Ga:Zn = 1:1:4, cooled at 10 K/ps", "note": "Over 22 values, with a standard error of about 0.24. In 13, the form is shallow in r²SCAN, and may ionise in a larger cell. In 9, the form lies over another that a wider search found at its site. In 22, the form is of a sort that in HSE06 is almost never as stable as charge +1, except in Ga-rich films with no In. In 6, the form leaves a lasting rearrangement of the film.", "r²SCAN": 3.19, "LAK": 3.01, "HSE06": 3.31}, {"member": "In:Ga:Zn = 0:1:2, cooled at 30 K/ps", "note": "Over 23 values, with a standard error of about 0.27. In 12, the form lies over another that a wider search found at its site. In 23, the form is of a sort that in HSE06 is almost never as stable as charge +1, except in Ga-rich films with no In. In 6, the form is shallow in r²SCAN, and may ionise in a larger cell. In 3, the form leaves a lasting rearrangement of the film.", "r²SCAN": 3.2, "LAK": 3.01, "HSE06": 3.32}], "agreement": {"margin": 0.39, "all methods": {"on_each_member's_sign": {"agree": 3, "disagree": 0}, "on_each_pair's_order": {"agree": 0, "disagree": 0, "too_close_to_tell": 3}}, "LAK against r²SCAN": {"on_each_member's_sign": {"agree": 3, "disagree": 0}, "on_each_pair's_order": {"agree": 0, "disagree": 0, "too_close_to_tell": 3}, "mean_difference": -0.173, "mean_absolute_difference_as_percent_of_the_mean_size": 5.5, "mean_absolute_difference_in_changes_between_members_as_percent_of_their_mean_size": null}, "HSE06 against r²SCAN": {"on_each_member's_sign": {"agree": 3, "disagree": 0}, "on_each_pair's_order": {"agree": 0, "disagree": 0, "too_close_to_tell": 3}, "mean_difference": 0.123, "mean_absolute_difference_as_percent_of_the_mean_size": 3.9, "mean_absolute_difference_in_changes_between_members_as_percent_of_their_mean_size": null}}}, {"quantity": "the mean over a film of the size of ⁶⁷Zn's C_Q at a metal with a share of the trapped electrons at charge −1 (with two electrons trapped on metals), in MHz", "methods_and_checks": ["Plane-wave PAW DFT in VASP 6.6.1, with the potentials In_d, Ga_d_GW, Zn, O and H, at 450 eV, in a periodic amorphous cell of about 72 metal atoms, made self-consistent at the one k-point (¼, ¼, ¼). Each run begins with a rough one in PBEsol, which in a charged cell gives a BRMIX warning, as it starts from neutral atoms. Every run is a single point at a structure that r²SCAN relaxed in our DFT code, in a cell that a learned potential had quenched. A defect's structure is a minimum from a search about one site. It needn't be the lowest there, nor its charge the stable one. The cell has one defect for about 100 O, and a uniform background cancels any charge. Its O are matched to the perfect film's by the least movement, which also names any vacant site, and a distance from the defect is from the nearest of that site and its H. r²SCAN and LAK are meta-GGAs, and HSE06 is a screened hybrid. A quadrupole coupling, as NMR sees it, is C_Q = eQV_zz/h, where V_zz is the largest principal value in size of the electric field gradient at the nucleus, with the atoms at rest and no spin. η is that tensor's asymmetry, from 0 to 1, and near 1 the sign of C_Q means little. Q is 2.85783 for ²H, −25.58 for ¹⁷O, 772 for ¹¹⁵In, 107 for ⁷¹Ga and 122 for ⁶⁷Zn, in mb (Pyykkö, Mol. Phys. 116, 1328, 2018), the last good to 8%. The cores are frozen, so their polarisation is left out. The atoms described are any H, any hydroxyl's O, the nearest metal to any H on metal and, where electrons are trapped, the nearby metal or pair of metals whose spheres gain most s electrons in r²SCAN. Beside an H, those must also match the metals that hold the electrons in our DFT code. If that leaves no O or no metal, the most changed one is added, which is that within 4 Å whose 1s level the defect moves most, up or down. In, Ga and Zn count as bonded to O within 2.65, 2.35 and 2.5 Å, and to H within 2.45, 2.2 and 2.25, and H to O within 1.3. Against PySCF's r²SCAN with all electrons in 11 small molecules, the gradients at In, Ga and Zn were on average 10 to 12% too small with the usual potentials, and 2 to 4% with semicore ones, which free the next s and p shells. With either they were about 4% too small at O, and 3% too large at H. In four cells of amorphous InGaZnO₄, semicore potentials raised In's by 10%, Ga's by 9% and Zn's by 4%. No value here is corrected for that. In five defects' cells with the usual potentials, a cutoff of 600 eV or four k-points moved an element's in r²SCAN by under 1% on average. No larger cell was tried, and no second code has repeated a film. Against seven measured couplings of Zn, Ga and O in crystalline oxides and hydroxides, r²SCAN's median miss was 20%, which misses our bar of 15%, LAK's 20% and HSE06's 18%. r²SCAN's were 20 to 26% too small at three Ga, 43% at the one Zn, and up to 17% too large at three O. With semicore potentials, which we tried afterwards, its median miss was 18%. We found none at In or H, or in a film. Sites with no such form, which can be most of them, give no value. Two sites that lead to one form count once, and a quantity is over those that have it in all its methods. The methods share their atoms, so they can agree on a difference that is only the sample's scatter."], "members": [{"member": "In:Ga:Zn = 1:0:2, cooled at 10 K/ps", "note": "Over 19 values, with a standard error of about 2.9. In 17, the form is shallow in r²SCAN, and may ionise in a larger cell. In 19, the form is of a sort that in HSE06 is almost never as stable as charge +1, except in Ga-rich films with no In. In 2, the form leaves a lasting rearrangement of the film. In 8, the form lies over another that a wider search found at its site.", "LAK": 22.5, "HSE06": 22.7}, {"member": "In:Ga:Zn = 1:1:4, cooled at 10 K/ps", "note": "Over 14 values, with a standard error of about 3.0. In 10, the form is shallow in r²SCAN, and may ionise in a larger cell. In 6, the form lies over another that a wider search found at its site. In 14, the form is of a sort that in HSE06 is almost never as stable as charge +1, except in Ga-rich films with no In. In 5, the form leaves a lasting rearrangement of the film.", "r²SCAN": 24.9, "LAK": 25.7, "HSE06": 25.9}, {"member": "In:Ga:Zn = 0:1:2, cooled at 30 K/ps", "note": "Over 25 values, with a standard error of about 1.8. In 16, the form lies over another that a wider search found at its site. In 25, the form is of a sort that in HSE06 is almost never as stable as charge +1, except in Ga-rich films with no In. In 2, the form leaves a lasting rearrangement of the film. In 6, the form is shallow in r²SCAN, and may ionise in a larger cell.", "r²SCAN": 24.6, "LAK": 25.3, "HSE06": 25.6}]}, {"quantity": "the mean over a film of the size of ⁶⁷Zn's C_Q at the nearest metal to an H on metal at charge +1, in MHz", "methods_and_checks": ["Plane-wave PAW DFT in VASP 6.6.1, with the potentials In_d, Ga_d_GW, Zn, O and H, at 450 eV, in a periodic amorphous cell of about 72 metal atoms, made self-consistent at the one k-point (¼, ¼, ¼). Each run begins with a rough one in PBEsol, which in a charged cell gives a BRMIX warning, as it starts from neutral atoms. Every run is a single point at a structure that r²SCAN relaxed in our DFT code, in a cell that a learned potential had quenched. A defect's structure is a minimum from a search about one site. It needn't be the lowest there, nor its charge the stable one. The cell has one defect for about 100 O, and a uniform background cancels any charge. Its O are matched to the perfect film's by the least movement, which also names any vacant site, and a distance from the defect is from the nearest of that site and its H. r²SCAN and LAK are meta-GGAs, and HSE06 is a screened hybrid. A quadrupole coupling, as NMR sees it, is C_Q = eQV_zz/h, where V_zz is the largest principal value in size of the electric field gradient at the nucleus, with the atoms at rest and no spin. η is that tensor's asymmetry, from 0 to 1, and near 1 the sign of C_Q means little. Q is 2.85783 for ²H, −25.58 for ¹⁷O, 772 for ¹¹⁵In, 107 for ⁷¹Ga and 122 for ⁶⁷Zn, in mb (Pyykkö, Mol. Phys. 116, 1328, 2018), the last good to 8%. The cores are frozen, so their polarisation is left out. The atoms described are any H, any hydroxyl's O, the nearest metal to any H on metal and, where electrons are trapped, the nearby metal or pair of metals whose spheres gain most s electrons in r²SCAN. Beside an H, those must also match the metals that hold the electrons in our DFT code. If that leaves no O or no metal, the most changed one is added, which is that within 4 Å whose 1s level the defect moves most, up or down. In, Ga and Zn count as bonded to O within 2.65, 2.35 and 2.5 Å, and to H within 2.45, 2.2 and 2.25, and H to O within 1.3. Against PySCF's r²SCAN with all electrons in 11 small molecules, the gradients at In, Ga and Zn were on average 10 to 12% too small with the usual potentials, and 2 to 4% with semicore ones, which free the next s and p shells. With either they were about 4% too small at O, and 3% too large at H. In four cells of amorphous InGaZnO₄, semicore potentials raised In's by 10%, Ga's by 9% and Zn's by 4%. No value here is corrected for that. In five defects' cells with the usual potentials, a cutoff of 600 eV or four k-points moved an element's in r²SCAN by under 1% on average. No larger cell was tried, and no second code has repeated a film. Against seven measured couplings of Zn, Ga and O in crystalline oxides and hydroxides, r²SCAN's median miss was 20%, which misses our bar of 15%, LAK's 20% and HSE06's 18%. r²SCAN's were 20 to 26% too small at three Ga, 43% at the one Zn, and up to 17% too large at three O. With semicore potentials, which we tried afterwards, its median miss was 18%. We found none at In or H, or in a film. Sites with no such form, which can be most of them, give no value. Two sites that lead to one form count once, and a quantity is over those that have it in all its methods. The methods share their atoms, so they can agree on a difference that is only the sample's scatter."], "members": [{"member": "In:Ga:Zn = 1:0:2, cooled at 10 K/ps", "note": "Over 18 values, with a standard error of about 1.5. In 4, the form leaves a lasting rearrangement of the film.", "r²SCAN": 18.6, "LAK": 18.9, "HSE06": 19.2}, {"member": "In:Ga:Zn = 1:1:4, cooled at 10 K/ps", "note": "Over 9 values, with a standard error of about 3.0. In 2, the form leaves a lasting rearrangement of the film.", "r²SCAN": 19.9, "LAK": 20.2, "HSE06": 20.4}, {"member": "In:Ga:Zn = 0:1:2, cooled at 30 K/ps", "note": "Over 5 values, with a standard error of about 1.4. In 2, the form leaves a lasting rearrangement of the film. In 1, the form lies over another that a wider search found at its site.", "r²SCAN": 17.4, "LAK": 17.8, "HSE06": 18.0}], "agreement": {"margin": 4.2, "all methods": {"on_each_member's_sign": {"agree": 3, "disagree": 0}, "on_each_pair's_order": {"agree": 0, "disagree": 0, "too_close_to_tell": 3}}, "LAK against r²SCAN": {"on_each_member's_sign": {"agree": 3, "disagree": 0}, "on_each_pair's_order": {"agree": 0, "disagree": 0, "too_close_to_tell": 3}, "mean_difference": 0.333, "mean_absolute_difference_as_percent_of_the_mean_size": 1.8, "mean_absolute_difference_in_changes_between_members_as_percent_of_their_mean_size": null}, "HSE06 against r²SCAN": {"on_each_member's_sign": {"agree": 3, "disagree": 0}, "on_each_pair's_order": {"agree": 0, "disagree": 0, "too_close_to_tell": 3}, "mean_difference": 0.567, "mean_absolute_difference_as_percent_of_the_mean_size": 3.0, "mean_absolute_difference_in_changes_between_members_as_percent_of_their_mean_size": null}}}, {"quantity": "the mean over a film of the size of ⁶⁷Zn's C_Q at the nearest metal to an H on metal at charge −1 (with two electrons trapped on metals), in MHz", "methods_and_checks": ["Plane-wave PAW DFT in VASP 6.6.1, with the potentials In_d, Ga_d_GW, Zn, O and H, at 450 eV, in a periodic amorphous cell of about 72 metal atoms, made self-consistent at the one k-point (¼, ¼, ¼). Each run begins with a rough one in PBEsol, which in a charged cell gives a BRMIX warning, as it starts from neutral atoms. Every run is a single point at a structure that r²SCAN relaxed in our DFT code, in a cell that a learned potential had quenched. A defect's structure is a minimum from a search about one site. It needn't be the lowest there, nor its charge the stable one. The cell has one defect for about 100 O, and a uniform background cancels any charge. Its O are matched to the perfect film's by the least movement, which also names any vacant site, and a distance from the defect is from the nearest of that site and its H. r²SCAN and LAK are meta-GGAs, and HSE06 is a screened hybrid. A quadrupole coupling, as NMR sees it, is C_Q = eQV_zz/h, where V_zz is the largest principal value in size of the electric field gradient at the nucleus, with the atoms at rest and no spin. η is that tensor's asymmetry, from 0 to 1, and near 1 the sign of C_Q means little. Q is 2.85783 for ²H, −25.58 for ¹⁷O, 772 for ¹¹⁵In, 107 for ⁷¹Ga and 122 for ⁶⁷Zn, in mb (Pyykkö, Mol. Phys. 116, 1328, 2018), the last good to 8%. The cores are frozen, so their polarisation is left out. The atoms described are any H, any hydroxyl's O, the nearest metal to any H on metal and, where electrons are trapped, the nearby metal or pair of metals whose spheres gain most s electrons in r²SCAN. Beside an H, those must also match the metals that hold the electrons in our DFT code. If that leaves no O or no metal, the most changed one is added, which is that within 4 Å whose 1s level the defect moves most, up or down. In, Ga and Zn count as bonded to O within 2.65, 2.35 and 2.5 Å, and to H within 2.45, 2.2 and 2.25, and H to O within 1.3. Against PySCF's r²SCAN with all electrons in 11 small molecules, the gradients at In, Ga and Zn were on average 10 to 12% too small with the usual potentials, and 2 to 4% with semicore ones, which free the next s and p shells. With either they were about 4% too small at O, and 3% too large at H. In four cells of amorphous InGaZnO₄, semicore potentials raised In's by 10%, Ga's by 9% and Zn's by 4%. No value here is corrected for that. In five defects' cells with the usual potentials, a cutoff of 600 eV or four k-points moved an element's in r²SCAN by under 1% on average. No larger cell was tried, and no second code has repeated a film. Against seven measured couplings of Zn, Ga and O in crystalline oxides and hydroxides, r²SCAN's median miss was 20%, which misses our bar of 15%, LAK's 20% and HSE06's 18%. r²SCAN's were 20 to 26% too small at three Ga, 43% at the one Zn, and up to 17% too large at three O. With semicore potentials, which we tried afterwards, its median miss was 18%. We found none at In or H, or in a film. Sites with no such form, which can be most of them, give no value. Two sites that lead to one form count once, and a quantity is over those that have it in all its methods. The methods share their atoms, so they can agree on a difference that is only the sample's scatter."], "members": [{"member": "In:Ga:Zn = 1:0:2, cooled at 10 K/ps", "note": "Over 23 values, with a standard error of about 0.9. In 21, the form is shallow in r²SCAN, and may ionise in a larger cell. In 23, the form is of a sort that in HSE06 is almost never as stable as charge +1, except in Ga-rich films with no In. In 8, the form lies over another that a wider search found at its site. In 4, the form leaves a lasting rearrangement of the film.", "r²SCAN": 16.4, "LAK": 16.8, "HSE06": 16.9}, {"member": "In:Ga:Zn = 1:1:4, cooled at 10 K/ps", "note": "Over 16 values, with a standard error of about 2.6. In 9, the form is shallow in r²SCAN, and may ionise in a larger cell. In 7, the form lies over another that a wider search found at its site. In 16, the form is of a sort that in HSE06 is almost never as stable as charge +1, except in Ga-rich films with no In. In 4, the form leaves a lasting rearrangement of the film.", "r²SCAN": 22.6, "LAK": 23.0, "HSE06": 23.4}, {"member": "In:Ga:Zn = 0:1:2, cooled at 30 K/ps", "note": "Over 13 values, with a standard error of about 3.7. In 4, the form is shallow in r²SCAN, and may ionise in a larger cell. In 13, the form is of a sort that in HSE06 is almost never as stable as charge +1, except in Ga-rich films with no In. In 7, the form lies over another that a wider search found at its site. In 2, the form leaves a lasting rearrangement of the film.", "r²SCAN": 25.3, "LAK": 25.6, "HSE06": 25.9}], "agreement": {"margin": 5.2, "all methods": {"on_each_member's_sign": {"agree": 3, "disagree": 0}, "on_each_pair's_order": {"agree": 2, "disagree": 0, "too_close_to_tell": 1}}, "LAK against r²SCAN": {"on_each_member's_sign": {"agree": 3, "disagree": 0}, "on_each_pair's_order": {"agree": 2, "disagree": 0, "too_close_to_tell": 1}, "mean_difference": 0.367, "mean_absolute_difference_as_percent_of_the_mean_size": 1.7, "mean_absolute_difference_in_changes_between_members_as_percent_of_their_mean_size": 1.1}, "HSE06 against r²SCAN": {"on_each_member's_sign": {"agree": 3, "disagree": 0}, "on_each_pair's_order": {"agree": 2, "disagree": 0, "too_close_to_tell": 1}, "mean_difference": 0.633, "mean_absolute_difference_as_percent_of_the_mean_size": 3.0, "mean_absolute_difference_in_changes_between_members_as_percent_of_their_mean_size": 3.4}}}, {"quantity": "the mean over a film of the size of ⁷¹Ga's C_Q at a metal with a share of the trapped electrons at charge −1 (with two electrons trapped on metals), in MHz", "methods_and_checks": ["Plane-wave PAW DFT in VASP 6.6.1, with the potentials In_d, Ga_d_GW, Zn, O and H, at 450 eV, in a periodic amorphous cell of about 72 metal atoms, made self-consistent at the one k-point (¼, ¼, ¼). Each run begins with a rough one in PBEsol, which in a charged cell gives a BRMIX warning, as it starts from neutral atoms. Every run is a single point at a structure that r²SCAN relaxed in our DFT code, in a cell that a learned potential had quenched. A defect's structure is a minimum from a search about one site. It needn't be the lowest there, nor its charge the stable one. The cell has one defect for about 100 O, and a uniform background cancels any charge. Its O are matched to the perfect film's by the least movement, which also names any vacant site, and a distance from the defect is from the nearest of that site and its H. r²SCAN and LAK are meta-GGAs, and HSE06 is a screened hybrid. A quadrupole coupling, as NMR sees it, is C_Q = eQV_zz/h, where V_zz is the largest principal value in size of the electric field gradient at the nucleus, with the atoms at rest and no spin. η is that tensor's asymmetry, from 0 to 1, and near 1 the sign of C_Q means little. Q is 2.85783 for ²H, −25.58 for ¹⁷O, 772 for ¹¹⁵In, 107 for ⁷¹Ga and 122 for ⁶⁷Zn, in mb (Pyykkö, Mol. Phys. 116, 1328, 2018), the last good to 8%. The cores are frozen, so their polarisation is left out. The atoms described are any H, any hydroxyl's O, the nearest metal to any H on metal and, where electrons are trapped, the nearby metal or pair of metals whose spheres gain most s electrons in r²SCAN. Beside an H, those must also match the metals that hold the electrons in our DFT code. If that leaves no O or no metal, the most changed one is added, which is that within 4 Å whose 1s level the defect moves most, up or down. In, Ga and Zn count as bonded to O within 2.65, 2.35 and 2.5 Å, and to H within 2.45, 2.2 and 2.25, and H to O within 1.3. Against PySCF's r²SCAN with all electrons in 11 small molecules, the gradients at In, Ga and Zn were on average 10 to 12% too small with the usual potentials, and 2 to 4% with semicore ones, which free the next s and p shells. With either they were about 4% too small at O, and 3% too large at H. In four cells of amorphous InGaZnO₄, semicore potentials raised In's by 10%, Ga's by 9% and Zn's by 4%. No value here is corrected for that. In five defects' cells with the usual potentials, a cutoff of 600 eV or four k-points moved an element's in r²SCAN by under 1% on average. No larger cell was tried, and no second code has repeated a film. Against seven measured couplings of Zn, Ga and O in crystalline oxides and hydroxides, r²SCAN's median miss was 20%, which misses our bar of 15%, LAK's 20% and HSE06's 18%. r²SCAN's were 20 to 26% too small at three Ga, 43% at the one Zn, and up to 17% too large at three O. With semicore potentials, which we tried afterwards, its median miss was 18%. We found none at In or H, or in a film. Sites with no such form, which can be most of them, give no value. Two sites that lead to one form count once, and a quantity is over those that have it in all its methods. The methods share their atoms, so they can agree on a difference that is only the sample's scatter."], "members": [{"member": "In:Ga:Zn = 1:1:4, cooled at 10 K/ps", "note": "Over 7 values, with a standard error of about 1.8. In 3, the form is shallow in r²SCAN, and may ionise in a larger cell. In 4, the form lies over another that a wider search found at its site. In 7, the form is of a sort that in HSE06 is almost never as stable as charge +1, except in Ga-rich films with no In. In 1, the form leaves a lasting rearrangement of the film.", "r²SCAN": 21.9, "LAK": 23.3, "HSE06": 23.2}, {"member": "In:Ga:Zn = 0:1:2, cooled at 30 K/ps", "note": "Over 18 values, with a standard error of about 1.8. In 7, the form lies over another that a wider search found at its site. In 18, the form is of a sort that in HSE06 is almost never as stable as charge +1, except in Ga-rich films with no In. In 4, the form is shallow in r²SCAN, and may ionise in a larger cell. In 3, the form leaves a lasting rearrangement of the film.", "r²SCAN": 25.9, "LAK": 27.1, "HSE06": 27.1}], "agreement": {"margin": 2.6, "all methods": {"on_each_member's_sign": {"agree": 2, "disagree": 0}, "on_each_pair's_order": {"agree": 1, "disagree": 0}}, "LAK against r²SCAN": {"on_each_member's_sign": {"agree": 2, "disagree": 0}, "on_each_pair's_order": {"agree": 1, "disagree": 0}, "mean_difference": 1.3, "mean_absolute_difference_as_percent_of_the_mean_size": 5.4, "mean_absolute_difference_in_changes_between_members_as_percent_of_their_mean_size": 5.0}, "HSE06 against r²SCAN": {"on_each_member's_sign": {"agree": 2, "disagree": 0}, "on_each_pair's_order": {"agree": 1, "disagree": 0}, "mean_difference": 1.25, "mean_absolute_difference_as_percent_of_the_mean_size": 5.2, "mean_absolute_difference_in_changes_between_members_as_percent_of_their_mean_size": 2.5}}}, {"quantity": "the mean over a film of the size of ⁷¹Ga's C_Q at the nearest metal to an H on metal at charge +1, in MHz", "methods_and_checks": ["Plane-wave PAW DFT in VASP 6.6.1, with the potentials In_d, Ga_d_GW, Zn, O and H, at 450 eV, in a periodic amorphous cell of about 72 metal atoms, made self-consistent at the one k-point (¼, ¼, ¼). Each run begins with a rough one in PBEsol, which in a charged cell gives a BRMIX warning, as it starts from neutral atoms. Every run is a single point at a structure that r²SCAN relaxed in our DFT code, in a cell that a learned potential had quenched. A defect's structure is a minimum from a search about one site. It needn't be the lowest there, nor its charge the stable one. The cell has one defect for about 100 O, and a uniform background cancels any charge. Its O are matched to the perfect film's by the least movement, which also names any vacant site, and a distance from the defect is from the nearest of that site and its H. r²SCAN and LAK are meta-GGAs, and HSE06 is a screened hybrid. A quadrupole coupling, as NMR sees it, is C_Q = eQV_zz/h, where V_zz is the largest principal value in size of the electric field gradient at the nucleus, with the atoms at rest and no spin. η is that tensor's asymmetry, from 0 to 1, and near 1 the sign of C_Q means little. Q is 2.85783 for ²H, −25.58 for ¹⁷O, 772 for ¹¹⁵In, 107 for ⁷¹Ga and 122 for ⁶⁷Zn, in mb (Pyykkö, Mol. Phys. 116, 1328, 2018), the last good to 8%. The cores are frozen, so their polarisation is left out. The atoms described are any H, any hydroxyl's O, the nearest metal to any H on metal and, where electrons are trapped, the nearby metal or pair of metals whose spheres gain most s electrons in r²SCAN. Beside an H, those must also match the metals that hold the electrons in our DFT code. If that leaves no O or no metal, the most changed one is added, which is that within 4 Å whose 1s level the defect moves most, up or down. In, Ga and Zn count as bonded to O within 2.65, 2.35 and 2.5 Å, and to H within 2.45, 2.2 and 2.25, and H to O within 1.3. Against PySCF's r²SCAN with all electrons in 11 small molecules, the gradients at In, Ga and Zn were on average 10 to 12% too small with the usual potentials, and 2 to 4% with semicore ones, which free the next s and p shells. With either they were about 4% too small at O, and 3% too large at H. In four cells of amorphous InGaZnO₄, semicore potentials raised In's by 10%, Ga's by 9% and Zn's by 4%. No value here is corrected for that. In five defects' cells with the usual potentials, a cutoff of 600 eV or four k-points moved an element's in r²SCAN by under 1% on average. No larger cell was tried, and no second code has repeated a film. Against seven measured couplings of Zn, Ga and O in crystalline oxides and hydroxides, r²SCAN's median miss was 20%, which misses our bar of 15%, LAK's 20% and HSE06's 18%. r²SCAN's were 20 to 26% too small at three Ga, 43% at the one Zn, and up to 17% too large at three O. With semicore potentials, which we tried afterwards, its median miss was 18%. We found none at In or H, or in a film. Sites with no such form, which can be most of them, give no value. Two sites that lead to one form count once, and a quantity is over those that have it in all its methods. The methods share their atoms, so they can agree on a difference that is only the sample's scatter."], "members": [{"member": "In:Ga:Zn = 1:1:4, cooled at 10 K/ps", "note": "Over 8 values, with a standard error of about 3.4. In 2, the form leaves a lasting rearrangement of the film.", "r²SCAN": 15.6, "LAK": 15.7, "HSE06": 16.3}, {"member": "In:Ga:Zn = 0:1:2, cooled at 30 K/ps", "note": "Over 16 values, with a standard error of about 1.9. In 5, the form leaves a lasting rearrangement of the film.", "r²SCAN": 17.1, "LAK": 17.1, "HSE06": 17.7}], "agreement": {"margin": 4.8, "all methods": {"on_each_member's_sign": {"agree": 2, "disagree": 0}, "on_each_pair's_order": {"agree": 0, "disagree": 0, "too_close_to_tell": 1}}, "LAK against r²SCAN": {"on_each_member's_sign": {"agree": 2, "disagree": 0}, "on_each_pair's_order": {"agree": 0, "disagree": 0, "too_close_to_tell": 1}, "mean_difference": 0.05, "mean_absolute_difference_as_percent_of_the_mean_size": 0.3, "mean_absolute_difference_in_changes_between_members_as_percent_of_their_mean_size": null}, "HSE06 against r²SCAN": {"on_each_member's_sign": {"agree": 2, "disagree": 0}, "on_each_pair's_order": {"agree": 0, "disagree": 0, "too_close_to_tell": 1}, "mean_difference": 0.65, "mean_absolute_difference_as_percent_of_the_mean_size": 4.0, "mean_absolute_difference_in_changes_between_members_as_percent_of_their_mean_size": null}}}, {"quantity": "the mean over a film of the size of ⁷¹Ga's C_Q at the nearest metal to an H on metal at charge −1 (with two electrons trapped on metals), in MHz", "methods_and_checks": ["Plane-wave PAW DFT in VASP 6.6.1, with the potentials In_d, Ga_d_GW, Zn, O and H, at 450 eV, in a periodic amorphous cell of about 72 metal atoms, made self-consistent at the one k-point (¼, ¼, ¼). Each run begins with a rough one in PBEsol, which in a charged cell gives a BRMIX warning, as it starts from neutral atoms. Every run is a single point at a structure that r²SCAN relaxed in our DFT code, in a cell that a learned potential had quenched. A defect's structure is a minimum from a search about one site. It needn't be the lowest there, nor its charge the stable one. The cell has one defect for about 100 O, and a uniform background cancels any charge. Its O are matched to the perfect film's by the least movement, which also names any vacant site, and a distance from the defect is from the nearest of that site and its H. r²SCAN and LAK are meta-GGAs, and HSE06 is a screened hybrid. A quadrupole coupling, as NMR sees it, is C_Q = eQV_zz/h, where V_zz is the largest principal value in size of the electric field gradient at the nucleus, with the atoms at rest and no spin. η is that tensor's asymmetry, from 0 to 1, and near 1 the sign of C_Q means little. Q is 2.85783 for ²H, −25.58 for ¹⁷O, 772 for ¹¹⁵In, 107 for ⁷¹Ga and 122 for ⁶⁷Zn, in mb (Pyykkö, Mol. Phys. 116, 1328, 2018), the last good to 8%. The cores are frozen, so their polarisation is left out. The atoms described are any H, any hydroxyl's O, the nearest metal to any H on metal and, where electrons are trapped, the nearby metal or pair of metals whose spheres gain most s electrons in r²SCAN. Beside an H, those must also match the metals that hold the electrons in our DFT code. If that leaves no O or no metal, the most changed one is added, which is that within 4 Å whose 1s level the defect moves most, up or down. In, Ga and Zn count as bonded to O within 2.65, 2.35 and 2.5 Å, and to H within 2.45, 2.2 and 2.25, and H to O within 1.3. Against PySCF's r²SCAN with all electrons in 11 small molecules, the gradients at In, Ga and Zn were on average 10 to 12% too small with the usual potentials, and 2 to 4% with semicore ones, which free the next s and p shells. With either they were about 4% too small at O, and 3% too large at H. In four cells of amorphous InGaZnO₄, semicore potentials raised In's by 10%, Ga's by 9% and Zn's by 4%. No value here is corrected for that. In five defects' cells with the usual potentials, a cutoff of 600 eV or four k-points moved an element's in r²SCAN by under 1% on average. No larger cell was tried, and no second code has repeated a film. Against seven measured couplings of Zn, Ga and O in crystalline oxides and hydroxides, r²SCAN's median miss was 20%, which misses our bar of 15%, LAK's 20% and HSE06's 18%. r²SCAN's were 20 to 26% too small at three Ga, 43% at the one Zn, and up to 17% too large at three O. With semicore potentials, which we tried afterwards, its median miss was 18%. We found none at In or H, or in a film. Sites with no such form, which can be most of them, give no value. Two sites that lead to one form count once, and a quantity is over those that have it in all its methods. The methods share their atoms, so they can agree on a difference that is only the sample's scatter."], "members": [{"member": "In:Ga:Zn = 1:1:4, cooled at 10 K/ps", "note": "Over 5 values, with a standard error of about 2.8. In 4, the form is shallow in r²SCAN, and may ionise in a larger cell. In 2, the form lies over another that a wider search found at its site. In 5, the form is of a sort that in HSE06 is almost never as stable as charge +1, except in Ga-rich films with no In. In 2, the form leaves a lasting rearrangement of the film."}, {"member": "In:Ga:Zn = 0:1:2, cooled at 30 K/ps", "note": "Over 10 values, with a standard error of about 2.0. In 5, the form lies over another that a wider search found at its site. In 10, the form is of a sort that in HSE06 is almost never as stable as charge +1, except in Ga-rich films with no In. In 1, the form leaves a lasting rearrangement of the film. In 2, the form is shallow in r²SCAN, and may ionise in a larger cell."}]}]}